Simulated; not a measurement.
{"formula": "Zr4ZnSi", "space_group": "P4/mcc", "property": "orbital make-up of the electronic states", "method": {"name": "r²SCAN, with Löwdin's projections of the states", "program": "our DFT code", "known_error": "In our tests on 61 crystals, our DFT code and VASP agreed within 0.05 eV on a centre and 1 point on a share nine times in ten, but another choice of orbitals often changes a share by 10 to 60% of itself, and typically moves a centre by 0.1 eV, or by 0.3 for an early metal's d and 0.7 for a metal's p."}, "notes": ["Our DFT code projects the states on free atoms' orbitals, made orthogonal by Löwdin's method, and our own script averages over energy, so counts and shares are approximate.", "A shell's centre is the mean energy of the middle 80% of its filled states, over all its element's atoms, and its marks are the means around their 10% and 90% points. Its count includes its share of the bonds, so a formally empty shell has one too.", "In our tests against measurement (in arXiv:1505.05245 and arXiv:2007.11150), r²SCAN put the d states of Zn and Cd 1.6 to 3.2 eV too high.", "Energies are from the Fermi level, and states are counted down to −17 eV. A shell may have gaps between its marks, so its centre is a mean and needn't be a level. Weight in a distant band can pull a mark far out, and the centre too.", "Densities of states are of both spins, and are converged to about 5%, except beside narrow peaks and in dips. Those at the Fermi level are averaged over about 0.1 eV, so beside a steep edge they take in its tail.", "The rest of the states lies in shells that aren't named, such as most elements' outer s, or in no orbital, as between the atoms. Most metals' empty p shells aren't projected on, so their neighbours' counts and shares take in part of that weight."], "structure": {"cell": {"a": 6.696, "c": 5.284}, "sites": [["Zr", "8m", 0.1583, 0.3504, 0], ["Zn", "2a", 0, 0, 0.25], ["Si", "2c", 0.5, 0.5, 0.25]], "relaxed_in": "r²SCAN", "starting_structure": "a calculated one from the Alexandria database"}, "values": {"filled_shells": {"Zr 4d": {"electrons_per_atom": 3.2, "centre_eV": -1.25, "lower_mark_eV": -3.9, "upper_mark_eV": -0.2}, "Zn 3d": {"electrons_per_atom": 9.9, "centre_eV": -7.11, "lower_mark_eV": -7.4, "upper_mark_eV": -6.9}, "Si 3p": {"electrons_per_atom": 3.0, "centre_eV": -2.84, "lower_mark_eV": -5.9, "upper_mark_eV": -0.9}}, "states_at_the_fermi_level_per_eV_per_atom": 0.97, "mean_states_per_eV_per_atom_in_ranges_from_the_fermi_level": {"−1.5 to 0 eV": 1.19, "−0.3 to 0 eV": 1.13, "0 to 0.3 eV": 0.79, "0 to 1.5 eV": 0.63}, "shares_at_the_fermi_level_percent": {"Zr 4d": 80, "Si 3p": 3, "the rest": 16}, "states_at_the_fermi_level_per_eV_per_atom_of_its_element": {"Zr 4d": 1.16, "Zn 3d": 0.024, "Si 3p": 0.17}}, "ground_state": {"method": "r²SCAN", "program": "our DFT code", "energy_above_hull_meV_per_atom": 23, "magnetic_order": "none"}, "notes_on_the_results": {"notes": ["Within 1.5 eV of the Fermi level the density of states, per eV and atom and averaged over about 0.1 eV, is highest (1.45) at −0.70 eV. It stays above half of that from −1.48 to +0.28 eV. Within 1.5 eV of the Fermi level it is lowest (0.47) at +0.50 eV."]}, "run_times": {"this_property": ["Our DFT code, r²SCAN single point with density of states (12 atoms, 252 k-points, 1,300-point k-mesh for the density of states): 30 s on 16 vCPUs (AMD EPYC)."]}}